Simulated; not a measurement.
{"material": "amorphous SiO₂/largely crystalline HfO₂ with an oxide layer of 75% Ge and 25% Ce", "family": "dipole layers between amorphous silica and largely crystalline hafnia", "design": {"dopant": "Ge", "codopant": "Ce", "share": 25}, "added_cations_1e14_per_cm2": {"Ce": 1.81, "Ge": 5.44}, "method": "Learned potentials made this structure. NEP89 quenched the two films, and PET-MAD relaxed them, and then, with every mass set to 25 u, melted the middle of the stack at 5000 K, held it at 3200 K for 4.5 ps, cooled it to 1400 K in 9 ps and then to 100 K, and relaxed it. r²SCAN at 500 eV (PAW, Γ point, dipole correction) then relaxed it for up to 12 steps, towards 0.12 eV/Å. Atoms tagged 0 stayed where the potentials put them, and those tagged 2 moved as one body. The undoped stacks' and crystalline oxides' values were calculated beforehand in the DFT code, with the same PAW files. A threshold shift is the vacuum step of a blank, which is the same stack with a layer of HfO₂, less this stack's.", "check_against_measurements": "This method missed its check: for six elements, differences between mean shifts were 0.32 V off, where 0.25 was allowed and predicting no change gives 0.44. That supports a large change's direction, and not its size. The other quantities are unchecked. No measured shift was compared for Ce. No measured shift was compared for Ge.", "limits": "There is no silicon channel, gate metal or fixed charge, and the layer was put at the interface by hand. The potentials have no explicit long-range electrostatics. PET-MAD's energies favour large dipoles more than r²SCAN's do, so it probably exaggerates differences between layers. The slab's free faces can set its gap. The melt's height is fixed by an assumed volume for each oxide, which the added thickness mostly repeats.", "note": "This is one small glass. Its step scatters from glass to glass by 0.6 to 1.2 V, depending on the layer, so only the mean of many is a prediction. A state's shares are as the DFT code divides it among the atoms, and another division would give other shares.", "zero_of_the_shifts": "The blank only adds HfO₂ to HfO₂, which should shift nothing, yet its vacuum step lies 0.26 ± 0.05 V from that of the stack with no layer, for an unknown cause. So the zero of these shifts is unsure by about that much, and those from the blank were mostly more negative than the measured ones.", "threshold_shift_of_all_cells_V": {"mean": -0.281, "standard_error": 0.07, "cells": 121, "mean_from_the_stack_with_no_layer": -0.006}, "r2SCAN": {"vacuum_step_hafnia_less_silica_eV": -0.63, "slab_gap_eV": 1.104, "highest_filled_state_shares": {"O": 0.94, "Si": 0.0, "Hf": 0.05, "Ge": 0.0, "Ce": 0.0}, "lowest_empty_state_shares": {"O": 0.03, "Si": 0.0, "Hf": 0.0, "Ge": 0.0, "Ce": 0.97}, "threshold_shift_V": -0.709, "largest_force_left_eV_per_angstrom": 0.105, "dopants": {"Ce": {"effective_coordination_number": 4.39, "oxygen_bond_angstrom": 2.166, "share_of_its_oxygens_on_Si": 0.12, "share_of_its_oxygens_on_Hf": 0.62}, "Ge": {"effective_coordination_number": 4.23, "oxygen_bond_angstrom": 1.78, "share_of_its_oxygens_on_Si": 0.29, "share_of_its_oxygens_on_Hf": 0.58}}, "Si_O_Si_bridges": 43, "oxygens_on_one_Si": 10, "O_O_bonds": 0}, "structure_from_the_learned_potentials": {"cell_angstrom": [10.5, 10.5, 29.0], "elements": "O Si O O O O Si O O O Si O O O Si O O Si O Si O Si O O O Si O Si Si O Si Si O O O O Si O O O O O Si O O O O O Si Si Si Si O O O O O O O O Si O O Si Si Si O O Si O Si O Hf O O O Hf Hf Hf O O O Hf Hf O O O Hf Hf O O Hf O O O O Hf O O Hf Hf Hf O O O O O O Hf O Hf O O O O O Hf O Hf Hf O Hf O Hf O O O O O O Hf O Hf O O O O O Hf Hf O O O O O O O Ge O O O Ge O O Ge O O Ge O O Ce Ge O O O O Ce Ge", "tags": "101011110110010110111010100010111101110000100001001010100100000101101100222222211122122112121111122112221122211121212121212121212211221212111211111111111111111111111111", "positions_angstrom": [[8.667, 9.984, 13.418], [9.276, 6.598, 8.738], [2.714, 0.421, 11.168], [2.996, 5.014, 5.021], [8.048, 0.143, 10.859], [9.022, 8.349, 11.46], [1.775, 5.854, 12.185], [0.12, 10.359, 11.712], [1.563, 6.036, 6.752], [8.946, 6.133, 10.259], [1.285, 0.973, 11.678], [9.256, 2.443, 7.306], [2.486, 1.594, 8.746], [1.337, 3.787, 14.807], [8.118, 1.306, 7.195], [6.133, 9.578, 13.641], [4.318, 9.093, 11.727], [5.619, 5.34, 8.292], [5.384, 0.463, 10.285], [3.987, 10.133, 10.472], [1.234, 4.32, 12.23], [3.418, 9.474, 7.275], [4.66, 3.696, 11.784], [8.483, 7.932, 8.22], [5.931, 2.459, 13.671], [4.455, 5.193, 5.724], [5.246, 6.572, 5.362], [1.819, 4.564, 6.089], [7.506, 9.49, 14.464], [4.248, 5.209, 7.382], [6.134, 3.232, 12.252], [1.715, 2.812, 9.491], [1.916, 6.27, 13.756], [3.2, 5.899, 11.447], [0.328, 7.123, 8.685], [7.966, 4.919, 15.214], [9.07, 9.904, 11.86], [2.875, 3.866, 9.887], [0.644, 3.569, 8.593], [4.739, 2.2, 7.438], [10.146, 8.079, 6.31], [4.772, 8.794, 6.699], [9.592, 6.874, 11.55], [6.522, 4.073, 7.773], [7.016, 1.912, 6.161], [3.622, 9.763, 8.878], [6.17, 6.789, 7.82], [6.859, 2.409, 11.068], [5.922, 2.996, 6.682], [5.887, 7.631, 6.447], [6.89, 1.05, 10.169], [8.675, 8.676, 6.794], [1.244, 1.775, 13.114], [8.685, 10.321, 6.843], [0.838, 2.135, 10.649], [0.257, 4.085, 5.985], [2.465, 3.141, 6.61], [0.717, 6.859, 11.508], [2.119, 8.528, 7.128], [7.323, 1.287, 8.609], [10.026, 3.853, 7.439], [3.101, 0.407, 6.542], [5.366, 3.873, 5.422], [4.548, 9.18, 13.395], [0.922, 7.451, 7.191], [0.712, 3.285, 13.389], [9.236, 6.211, 13.0], [9.201, 5.213, 7.839], [3.98, 4.683, 10.716], [5.198, 5.287, 9.832], [3.167, 1.871, 7.29], [7.318, 8.254, 5.956], [9.646, 2.462, 22.449], [8.291, 9.465, 23.91], [3.04, 5.961, 23.92], [8.291, 5.961, 23.911], [9.659, 5.96, 22.443], [6.989, 4.209, 23.549], [9.658, 9.462, 22.441], [9.363, 5.963, 20.265], [4.593, 9.385, 17.078], [6.865, 9.521, 20.226], [1.744, 7.711, 23.55], [6.996, 7.712, 23.541], [1.606, 2.614, 19.757], [8.232, 0.725, 21.959], [5.841, 2.463, 23.978], [7.933, 0.823, 19.81], [7.765, 7.697, 19.961], [2.982, 4.204, 21.968], [4.102, 2.407, 20.326], [1.736, 0.713, 23.557], [3.766, 1.246, 18.125], [4.1, 9.421, 20.009], [6.764, 5.905, 20.179], [7.88, 8.009, 15.092], [4.023, 7.597, 16.187], [0.588, 2.462, 23.979], [5.511, 4.209, 22.165], [8.218, 3.42, 16.753], [2.832, 4.12, 19.906], [4.406, 5.962, 22.447], [0.263, 4.209, 22.166], [5.851, 5.967, 23.969], [9.433, 2.049, 16.016], [9.247, 2.415, 20.372], [2.995, 7.714, 21.965], [5.51, 0.716, 22.165], [4.394, 2.463, 22.456], [4.284, 4.189, 18.425], [2.602, 0.897, 19.764], [4.037, 5.999, 20.376], [5.852, 9.46, 23.971], [6.219, 0.509, 18.494], [5.521, 7.713, 22.153], [6.204, 7.878, 18.576], [6.989, 0.714, 23.548], [7.106, 4.922, 17.927], [4.406, 9.463, 22.449], [7.67, 6.615, 16.502], [3.032, 2.464, 23.938], [2.578, 7.654, 19.82], [8.233, 4.202, 21.961], [8.097, 4.047, 19.828], [0.599, 5.965, 23.974], [10.409, 9.826, 15.743], [3.04, 9.464, 23.921], [6.608, 2.651, 20.236], [0.262, 0.716, 22.166], [2.981, 0.725, 21.97], [5.339, 5.952, 18.697], [2.273, 8.685, 15.937], [1.738, 4.209, 23.556], [8.283, 2.463, 23.928], [1.584, 5.764, 19.526], [0.273, 7.712, 22.156], [3.69, 7.24, 18.255], [8.246, 7.714, 21.956], [5.436, 2.408, 18.544], [10.341, 6.083, 18.486], [9.96, 6.318, 16.362], [0.598, 9.459, 23.972], [1.598, 9.518, 20.26], [3.561, 2.16, 15.515], [9.582, 3.394, 13.417], [3.613, 10.27, 14.15], [2.485, 6.087, 16.262], [0.245, 9.63, 19.002], [0.776, 7.993, 18.431], [9.434, 9.428, 20.27], [7.079, 4.533, 12.53], [2.577, 5.021, 14.925], [1.363, 0.258, 18.13], [9.525, 4.274, 18.125], [5.42, 9.467, 18.791], [4.372, 7.785, 14.208], [4.227, 4.562, 14.569], [8.465, 4.737, 13.534], [8.646, 7.34, 18.158], [7.606, 10.488, 15.748], [2.877, 0.318, 16.183], [4.98, 3.012, 15.056], [9.204, 0.011, 18.166], [5.666, 6.461, 16.527], [7.733, 2.327, 18.259], [6.067, 2.927, 16.425], [0.505, 7.792, 15.387], [9.196, 0.381, 16.417]]}, "structure_after_r2SCAN": {"cell_angstrom": [10.5, 10.5, 29.0], "elements": "O Si O O O O Si O O O Si O O O Si O O Si O Si O Si O O O Si O Si Si O Si Si O O O O Si O O O O O Si O O O O O Si Si Si Si O O O O O O O O Si O O Si Si Si O O Si O Si O Hf O O O Hf Hf Hf O O O Hf Hf O O O Hf Hf O O Hf O O O O Hf O O Hf Hf Hf O O O O O O Hf O Hf O O O O O Hf O Hf Hf O Hf O Hf O O O O O O Hf O Hf O O O O O Hf Hf O O O O O O O Ge O O O Ge O O Ge O O Ge O O Ce Ge O O O O Ce Ge", "tags": "101011110110010110111010100010111101110000100001001010100100000101101100222222211122122112121111122112221122211121212121212121212211221212111211111111111111111111111111", "positions_angstrom": [[8.753, 9.963, 13.357], [9.276, 6.598, 8.738], [2.761, 0.466, 11.16], [2.996, 5.014, 5.021], [8.08, 0.209, 10.855], [9.074, 8.396, 11.338], [1.807, 5.892, 12.12], [0.176, 10.382, 11.657], [1.563, 6.036, 6.752], [8.954, 6.129, 10.252], [1.329, 1.007, 11.666], [9.256, 2.443, 7.306], [2.486, 1.594, 8.746], [1.329, 3.859, 14.756], [8.118, 1.306, 7.195], [6.214, 9.627, 13.491], [4.348, 9.078, 11.644], [5.619, 5.34, 8.292], [5.401, 0.494, 10.268], [4.011, 10.158, 10.448], [1.297, 4.35, 12.179], [3.418, 9.474, 7.275], [4.659, 3.734, 11.772], [8.483, 7.932, 8.22], [6.036, 2.565, 13.608], [4.455, 5.193, 5.724], [5.246, 6.572, 5.362], [1.819, 4.564, 6.089], [7.55, 9.509, 14.368], [4.248, 5.209, 7.382], [6.168, 3.319, 12.178], [1.736, 2.832, 9.48], [1.98, 6.313, 13.679], [3.211, 5.956, 11.347], [0.328, 7.123, 8.685], [7.988, 4.94, 15.1], [9.124, 9.934, 11.797], [2.912, 3.882, 9.829], [0.644, 3.569, 8.593], [4.739, 2.2, 7.438], [10.146, 8.079, 6.31], [4.772, 8.794, 6.699], [9.621, 6.919, 11.501], [6.522, 4.073, 7.773], [7.016, 1.912, 6.161], [3.622, 9.763, 8.878], [6.17, 6.789, 7.82], [6.863, 2.477, 10.995], [5.922, 2.996, 6.682], [5.887, 7.631, 6.447], [6.902, 1.084, 10.167], [8.675, 8.676, 6.794], [1.266, 1.813, 13.095], [8.685, 10.321, 6.843], [0.868, 2.17, 10.646], [0.257, 4.085, 5.985], [2.465, 3.141, 6.61], [0.743, 6.896, 11.454], [2.119, 8.528, 7.128], [7.323, 1.287, 8.609], [10.026, 3.853, 7.439], [3.101, 0.407, 6.542], [5.366, 3.873, 5.422], [4.632, 9.202, 13.29], [0.922, 7.451, 7.191], [0.73, 3.33, 13.335], [9.269, 6.287, 12.958], [9.201, 5.213, 7.839], [3.99, 4.707, 10.687], [5.229, 5.298, 9.829], [3.167, 1.871, 7.29], [7.318, 8.254, 5.956], [9.768, 2.44, 22.268], [8.414, 9.444, 23.728], [3.163, 5.94, 23.738], [8.413, 5.94, 23.73], [9.781, 5.939, 22.261], [7.112, 4.187, 23.367], [9.781, 9.441, 22.259], [9.493, 5.939, 20.079], [4.73, 9.377, 16.902], [6.98, 9.488, 20.034], [1.866, 7.69, 23.368], [7.118, 7.69, 23.359], [1.726, 2.585, 19.583], [8.355, 0.704, 21.778], [5.964, 2.442, 23.796], [8.061, 0.807, 19.631], [7.9, 7.68, 19.789], [3.105, 4.182, 21.787], [4.22, 2.385, 20.146], [1.859, 0.692, 23.375], [3.888, 1.235, 17.948], [4.236, 9.386, 19.816], [6.873, 5.918, 20.025], [7.846, 8.028, 14.999], [4.131, 7.592, 16.068], [0.711, 2.44, 23.797], [5.634, 4.188, 21.983], [8.342, 3.415, 16.594], [2.937, 4.102, 19.735], [4.529, 5.94, 22.265], [0.385, 4.188, 21.985], [5.973, 5.945, 23.788], [9.555, 2.046, 15.826], [9.365, 2.394, 20.182], [3.118, 7.692, 21.784], [5.633, 0.694, 21.983], [4.517, 2.442, 22.274], [4.385, 4.178, 18.26], [2.727, 0.882, 19.608], [4.144, 5.979, 20.202], [5.974, 9.439, 23.789], [6.334, 0.506, 18.337], [5.644, 7.692, 21.971], [6.385, 7.85, 18.32], [7.112, 0.693, 23.367], [7.234, 4.917, 17.794], [4.528, 9.442, 22.267], [7.711, 6.633, 16.403], [3.155, 2.443, 23.756], [2.702, 7.638, 19.662], [8.356, 4.181, 21.779], [8.226, 4.038, 19.661], [0.722, 5.944, 23.792], [10.477, 9.804, 15.592], [3.162, 9.443, 23.739], [6.73, 2.665, 20.047], [0.385, 0.694, 21.984], [3.104, 0.704, 21.789], [5.448, 5.92, 18.55], [2.395, 8.716, 15.78], [1.86, 4.187, 23.374], [8.405, 2.442, 23.747], [1.701, 5.755, 19.354], [0.396, 7.691, 21.975], [3.824, 7.243, 18.108], [8.368, 7.692, 21.774], [5.559, 2.4, 18.374], [10.466, 6.053, 18.305], [10.025, 6.309, 16.168], [0.721, 9.438, 23.791], [1.713, 9.494, 20.079], [3.613, 2.251, 15.37], [9.603, 3.456, 13.298], [3.717, 10.313, 14.027], [2.489, 6.136, 16.178], [0.371, 9.609, 18.811], [0.903, 7.981, 18.198], [9.566, 9.395, 20.082], [7.114, 4.631, 12.394], [2.607, 5.049, 14.852], [1.487, 0.252, 17.957], [9.656, 4.26, 17.933], [5.571, 9.437, 18.609], [4.473, 7.805, 14.087], [4.272, 4.659, 14.504], [8.485, 4.798, 13.428], [8.803, 7.322, 18.003], [7.671, 10.523, 15.637], [3.004, 0.36, 16.075], [5.043, 3.106, 14.967], [9.33, 0.009, 17.996], [5.711, 6.382, 16.384], [7.866, 2.299, 18.069], [6.151, 2.96, 16.31], [0.64, 7.793, 15.32], [9.287, 0.391, 16.255]]}, "run_times": ["melt and quench of 2 cells with the learned potential PET-MAD, 64 runs (168 atoms): 2,099 to 6,248 s each on 4 vCPUs (AMD EPYC, Intel Xeon).", "r²SCAN relaxation, 127 runs (168 atoms): 336 to 10,335 s each on 16 vCPUs (AMD EPYC, Intel Xeon).", "HSE06 single point, 4 runs (168 atoms): 605 to 1,280 s each on 16 vCPUs (AMD EPYC, Intel Xeon)."]}